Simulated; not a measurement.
{"material": "amorphous Sr₀.₈Al₀.₂O₀.₈N₀.₂ on 4H-SiC", "family": "amorphous insulators on GaN and silicon carbide", "design": {"channel": "4H-SiC", "host": "Sr", "guest": "Al", "share": 0.2, "nitrogen": 0.2}, "what": "one periodic stack of amorphous Sr₀.₈Al₀.₂O₀.₈N₀.₂ and 4H-SiC(0001), with two interfaces", "formula": "Al10Sr40C120H24N12O49Si120", "method": "Quenched from the melt with the learned potential PET-MAD, and partly relaxed in r²SCAN with the channel's inner planes held. The barriers use this stack's line-up, HSE06 edges for the channel, and dielectric-dependent PBE0 edges for the vibrating glass. The channel is two mirrored halves, whose backs are capped with hydrogen and face each other across a gap.", "check_against_measurements": {"summary": "Barriers for holes were compared with 18 photoemission values from three groups, mostly of simple oxides on GaN. A change of insulator within one group's values was 0.63 eV off, against 1.03 eV for predicting no change, but among the metal oxides alone it was hardly better than predicting no change. Barriers for electrons failed the same check (1.6 eV off, no better than no change), and oxynitrides, the interface's own dipole and the other properties are unchecked.", "properties": {"barrier for holes": {"bar": "missed, with an error in a change of 0.63 eV, where 0.5 was allowed and predicting no change gives 1.03", "least_change_taken_as_resolved": "0.65 eV"}}, "failed": {"barrier for electrons": "an error in a change of 1.63 eV, against a bar of 0.50 and 1.60 for predicting no change"}}, "known_limit": "Against 12 measured cases on GaN and SiC, ten of this method's conduction edges were within about 0.8 eV, as often high as low. MgO's was about 3 eV too low, and that of an oxide of Al and Ti 1.5 eV too high. So a change in the barrier for electrons between insulators was no better than predicting none.", "caveats": ["By our own rule, a cell is partly crystallised if its cations' strongest Bragg peak is over half a perfect crystal's. Glassy ones have 0.15 to 0.4 of it, and some lie between.", "The hybrid's gaps of these glasses can miss those of real films by about 2 eV either way. Silica's is 9.9 eV against a measured 8.9 (Afanas'ev and Stesmans, 2000), and MgO's barriers on GaN are 2.3 eV for holes and 0.1 for electrons, against a measured 1.2 and 2.8 (Supardan and colleagues, 2019)."], "quench_ps": 13.8, "partly_crystallised": false, "strongest_bragg_peak_of_the_cations": 0.259, "barriers_ev": {"electrons": -1.06, "holes": 0.538}, "r2scan_gap_at_one_k_point_ev": 0.986, "largest_force_left_ev_angstrom": 0.043, "structure_from_learned_potential": {"lattice_angstrom": [[9.228, 5.328, 0.0], [-9.228, 5.328, 0.0], [0.0, 0.0, 51.955]], "sites_fractional": [["Si", 0.0209, 0.5008, 0.525], ["Si", 0.1674, 0.8328, 0.5277], ["Si", 0.0065, 0.005, 0.5277], ["Si", 0.1676, 0.3559, 0.525], ["Si", 0.3112, 0.6452, 0.5239], ["Si", 0.3376, 0.1765, 0.5303], ["Si", 0.4971, 0.5085, 0.5271], ["Si", 0.6713, 0.8357, 0.5307], ["Si", 0.4941, 0.9965, 0.5308], ["Si", 0.6743, 0.3344, 0.5299], ["Si", 0.8336, 0.6658, 0.5314], ["Si", 0.8374, 0.1672, 0.5261], ["C", 0.1662, 0.6732, 0.5122], ["C", 0.3331, 0.0049, 0.517], ["C", 0.1707, 0.1781, 0.5173], ["C", 0.3359, 0.4999, 0.5114], ["C", 0.4923, 0.8251, 0.5185], ["C", 0.5065, 0.3397, 0.5173], ["C", 0.6705, 0.6695, 0.5166], ["C", 0.836, 0.0001, 0.5154], ["C", 0.6651, 0.1628, 0.5169], ["C", 0.8429, 0.5018, 0.5179], ["C", 0.0004, 0.8344, 0.5168], ["C", 0.9954, 0.3294, 0.5123], ["Si", 0.1664, 0.6683, 0.4773], ["Si", 0.3337, 0.0014, 0.48], ["Si", 0.1676, 0.169, 0.4796], ["Si", 0.3342, 0.4998, 0.4768], ["Si", 0.4986, 0.8318, 0.4802], ["Si", 0.5013, 0.3342, 0.4801], ["Si", 0.6681, 0.6677, 0.48], ["Si", 0.8335, 0.9992, 0.4792], ["Si", 0.6655, 0.1657, 0.4798], ["Si", 0.835, 0.5006, 0.48], ["Si", 0.9992, 0.833, 0.4798], ["Si", 0.9987, 0.3322, 0.4773], ["C", 0.1667, 0.5, 0.467], ["C", 0.3333, 0.8333, 0.467], ["C", 0.1667, 1.0, 0.467], ["C", 0.3333, 0.3333, 0.467], ["C", 0.5, 0.6667, 0.467], ["C", 0.5, 0.1667, 0.467], ["C", 0.6667, 0.5, 0.467], ["C", 0.8333, 0.8333, 0.467], ["C", 0.6667, 1.0, 0.467], ["C", 0.8333, 0.3333, 0.467], ["C", 0.0, 0.6667, 0.467], ["C", 0.0, 0.1667, 0.467], ["Si", 0.1667, 0.5, 0.4305], ["Si", 0.3333, 0.8333, 0.4305], ["Si", 0.1667, 1.0, 0.4305], ["Si", 0.3333, 0.3333, 0.4305], ["Si", 0.5, 0.6667, 0.4305], ["Si", 0.5, 0.1667, 0.4305], ["Si", 0.6667, 0.5, 0.4305], ["Si", 0.8333, 0.8333, 0.4305], ["Si", 0.6667, 1.0, 0.4305], ["Si", 0.8333, 0.3333, 0.4305], ["Si", 0.0, 0.6667, 0.4305], ["Si", 0.0, 0.1667, 0.4305], ["C", 0.1667, 0.6667, 0.4184], ["C", 0.3333, 0.0, 0.4184], ["C", 0.1667, 0.1667, 0.4184], ["C", 0.3333, 0.5, 0.4184], ["C", 0.5, 0.8333, 0.4184], ["C", 0.5, 0.3333, 0.4184], ["C", 0.6667, 0.6667, 0.4184], ["C", 0.8333, 0.0, 0.4184], ["C", 0.6667, 0.1667, 0.4184], ["C", 0.8333, 0.5, 0.4184], ["C", 0.0, 0.8333, 0.4184], ["C", 0.0, 0.3333, 0.4184], ["Si", 0.1667, 0.6667, 0.3821], ["Si", 0.3333, 0.0, 0.3821], ["Si", 0.1667, 0.1667, 0.3821], ["Si", 0.3333, 0.5, 0.3821], ["Si", 0.5, 0.8333, 0.3821], ["Si", 0.5, 0.3333, 0.3821], ["Si", 0.6667, 0.6667, 0.3821], ["Si", 0.8333, 0.0, 0.3821], ["Si", 0.6667, 0.1667, 0.3821], ["Si", 0.8333, 0.5, 0.3821], ["Si", 0.0, 0.8333, 0.3821], ["Si", 0.0, 0.3333, 0.3821], ["C", 1.0, 0.5, 0.3701], ["C", 0.1667, 0.8333, 0.3701], ["C", 0.0, 0.0, 0.3701], ["C", 0.1667, 0.3333, 0.3701], ["C", 0.3333, 0.6667, 0.3701], ["C", 0.3333, 0.1667, 0.3701], ["C", 0.5, 0.5, 0.3701], ["C", 0.6667, 0.8333, 0.3701], ["C", 0.5, 1.0, 0.3701], ["C", 0.6667, 0.3333, 0.3701], ["C", 0.8333, 0.6667, 0.3701], ["C", 0.8333, 0.1667, 0.3701], ["Si", 1.0, 0.5, 0.3336], ["Si", 0.1667, 0.8333, 0.3336], ["Si", 0.0, 0.0, 0.3336], ["Si", 0.1667, 0.3333, 0.3336], ["Si", 0.3333, 0.6667, 0.3336], ["Si", 0.3333, 0.1667, 0.3336], ["Si", 0.5, 0.5, 0.3336], ["Si", 0.6667, 0.8333, 0.3336], ["Si", 0.5, 1.0, 0.3336], ["Si", 0.6667, 0.3333, 0.3336], ["Si", 0.8333, 0.6667, 0.3336], ["Si", 0.8333, 0.1667, 0.3336], ["C", 0.1667, 0.6667, 0.3215], ["C", 0.3333, 0.0, 0.3215], ["C", 0.1667, 0.1667, 0.3215], ["C", 0.3333, 0.5, 0.3215], ["C", 0.5, 0.8333, 0.3215], ["C", 0.5, 0.3333, 0.3215], ["C", 0.6667, 0.6667, 0.3215], ["C", 0.8333, 0.0, 0.3215], ["C", 0.6667, 0.1667, 0.3215], ["C", 0.8333, 0.5, 0.3215], ["C", 0.0, 0.8333, 0.3215], ["C", 0.0, 0.3333, 0.3215], ["H", 0.1667, 0.6667, 0.3009], ["H", 0.3333, 0.0, 0.3009], ["H", 0.1667, 0.1667, 0.3009], ["H", 0.3333, 0.5, 0.3009], ["H", 0.5, 0.8333, 0.3009], ["H", 0.5, 0.3333, 0.3009], ["H", 0.6667, 0.6667, 0.3009], ["H", 0.8333, 0.0, 0.3009], ["H", 0.6667, 0.1667, 0.3009], ["H", 0.8333, 0.5, 0.3009], ["H", 0.0, 0.8333, 0.3009], ["H", 0.0, 0.3333, 0.3009], ["Si", 0.0059, 0.505, 0.9991], ["Si", 0.1893, 0.8403, 0.0003], ["Si", 0.0326, 0.0108, 0.9993], ["Si", 0.1646, 0.336, 0.9995], ["Si", 0.3353, 0.6907, 0.0025], ["Si", 0.3089, 0.1534, 0.0011], ["Si", 0.4948, 0.5105, 0.9957], ["Si", 0.6719, 0.8418, 0.9976], ["Si", 0.4783, 0.9788, 0.0028], ["Si", 0.6462, 0.3186, 0.9977], ["Si", 0.8365, 0.6678, 0.9966], ["Si", 0.8361, 0.1723, 0.9984], ["C", 0.1628, 0.6676, 0.0143], ["C", 0.3336, 0.0063, 0.0151], ["C", 0.1662, 0.1781, 0.0153], ["C", 0.3301, 0.5105, 0.0104], ["C", 0.5093, 0.8352, 0.0146], ["C", 0.4874, 0.3319, 0.0094], ["C", 0.6706, 0.6713, 0.0095], ["C", 0.8453, 0.0054, 0.009], ["C", 0.6576, 0.1571, 0.0102], ["C", 0.8264, 0.4934, 0.0088], ["C", 0.0068, 0.8309, 0.0101], ["C", 0.9986, 0.3366, 0.0118], ["Si", 0.1653, 0.6662, 0.0495], ["Si", 0.3333, 0.0013, 0.0501], ["Si", 0.1662, 0.1687, 0.0499], ["Si", 0.3329, 0.502, 0.0476], ["Si", 0.5023, 0.8332, 0.0498], ["Si", 0.4975, 0.3335, 0.0472], ["Si", 0.6674, 0.6674, 0.0469], ["Si", 0.8365, 0.0011, 0.0472], ["Si", 0.6649, 0.1649, 0.0478], ["Si", 0.8315, 0.4986, 0.047], ["Si", 0.0007, 0.8323, 0.0476], ["Si", 1.0, 0.3337, 0.0481], ["C", 0.1667, 0.5, 0.0605], ["C", 0.3333, 0.8333, 0.0605], ["C", 0.1667, 1.0, 0.0605], ["C", 0.3333, 0.3333, 0.0605], ["C", 0.5, 0.6667, 0.0605], ["C", 0.5, 0.1667, 0.0605], ["C", 0.6667, 0.5, 0.0605], ["C", 0.8333, 0.8333, 0.0605], ["C", 0.6667, 1.0, 0.0605], ["C", 0.8333, 0.3333, 0.0605], ["C", 0.0, 0.6667, 0.0605], ["C", 0.0, 0.1667, 0.0605], ["Si", 0.1667, 0.5, 0.0969], ["Si", 0.3333, 0.8333, 0.0969], ["Si", 0.1667, 1.0, 0.0969], ["Si", 0.3333, 0.3333, 0.0969], ["Si", 0.5, 0.6667, 0.0969], ["Si", 0.5, 0.1667, 0.0969], ["Si", 0.6667, 0.5, 0.0969], ["Si", 0.8333, 0.8333, 0.0969], ["Si", 0.6667, 1.0, 0.0969], ["Si", 0.8333, 0.3333, 0.0969], ["Si", 0.0, 0.6667, 0.0969], ["Si", 0.0, 0.1667, 0.0969], ["C", 0.1667, 0.6667, 0.1091], ["C", 0.3333, 0.0, 0.1091], ["C", 0.1667, 0.1667, 0.1091], ["C", 0.3333, 0.5, 0.1091], ["C", 0.5, 0.8333, 0.1091], ["C", 0.5, 0.3333, 0.1091], ["C", 0.6667, 0.6667, 0.1091], ["C", 0.8333, 0.0, 0.1091], ["C", 0.6667, 0.1667, 0.1091], ["C", 0.8333, 0.5, 0.1091], ["C", 0.0, 0.8333, 0.1091], ["C", 0.0, 0.3333, 0.1091], ["Si", 0.1667, 0.6667, 0.1454], ["Si", 0.3333, 0.0, 0.1454], ["Si", 0.1667, 0.1667, 0.1454], ["Si", 0.3333, 0.5, 0.1454], ["Si", 0.5, 0.8333, 0.1454], ["Si", 0.5, 0.3333, 0.1454], ["Si", 0.6667, 0.6667, 0.1454], ["Si", 0.8333, 0.0, 0.1454], ["Si", 0.6667, 0.1667, 0.1454], ["Si", 0.8333, 0.5, 0.1454], ["Si", 0.0, 0.8333, 0.1454], ["Si", 0.0, 0.3333, 0.1454], ["C", 1.0, 0.5, 0.1574], ["C", 0.1667, 0.8333, 0.1574], ["C", 0.0, 0.0, 0.1574], ["C", 0.1667, 0.3333, 0.1574], ["C", 0.3333, 0.6667, 0.1574], ["C", 0.3333, 0.1667, 0.1574], ["C", 0.5, 0.5, 0.1574], ["C", 0.6667, 0.8333, 0.1574], ["C", 0.5, 1.0, 0.1574], ["C", 0.6667, 0.3333, 0.1574], ["C", 0.8333, 0.6667, 0.1574], ["C", 0.8333, 0.1667, 0.1574], ["Si", 1.0, 0.5, 0.1938], ["Si", 0.1667, 0.8333, 0.1938], ["Si", 0.0, 0.0, 0.1938], ["Si", 0.1667, 0.3333, 0.1938], ["Si", 0.3333, 0.6667, 0.1938], ["Si", 0.3333, 0.1667, 0.1938], ["Si", 0.5, 0.5, 0.1938], ["Si", 0.6667, 0.8333, 0.1938], ["Si", 0.5, 1.0, 0.1938], ["Si", 0.6667, 0.3333, 0.1938], ["Si", 0.8333, 0.6667, 0.1938], ["Si", 0.8333, 0.1667, 0.1938], ["C", 0.1667, 0.6667, 0.206], ["C", 0.3333, 0.0, 0.206], ["C", 0.1667, 0.1667, 0.206], ["C", 0.3333, 0.5, 0.206], ["C", 0.5, 0.8333, 0.206], ["C", 0.5, 0.3333, 0.206], ["C", 0.6667, 0.6667, 0.206], ["C", 0.8333, 0.0, 0.206], ["C", 0.6667, 0.1667, 0.206], ["C", 0.8333, 0.5, 0.206], ["C", 0.0, 0.8333, 0.206], ["C", 0.0, 0.3333, 0.206], ["H", 0.1667, 0.6667, 0.2266], ["H", 0.3333, 0.0, 0.2266], ["H", 0.1667, 0.1667, 0.2266], ["H", 0.3333, 0.5, 0.2266], ["H", 0.5, 0.8333, 0.2266], ["H", 0.5, 0.3333, 0.2266], ["H", 0.6667, 0.6667, 0.2266], ["H", 0.8333, 0.0, 0.2266], ["H", 0.6667, 0.1667, 0.2266], ["H", 0.8333, 0.5, 0.2266], ["H", 0.0, 0.8333, 0.2266], ["H", 0.0, 0.3333, 0.2266], ["Sr", 0.8268, 0.4289, 0.9437], ["Sr", 0.7339, 0.6045, 0.8693], ["O", 0.6852, 0.3327, 0.5612], ["O", 0.6808, 0.2043, 0.6344], ["Sr", 0.5213, 0.5863, 0.7881], ["O", 0.4594, 0.5243, 0.5568], ["O", 0.4323, 0.8127, 0.6894], ["O", 0.994, 0.1106, 0.6889], ["Sr", 0.9865, 0.1812, 0.9346], ["Sr", 0.5387, 0.4101, 0.5838], ["Sr", 0.206, 0.5462, 0.8134], ["O", 0.3221, 0.4232, 0.834], ["Sr", 0.8738, 0.1487, 0.6458], ["Al", 0.0435, 0.9449, 0.7947], ["Sr", 0.9479, 0.8629, 0.6715], ["N", 0.1851, 0.0517, 0.9745], ["N", 0.1406, 0.6467, 0.6628], ["O", 0.9129, 0.9243, 0.9197], ["Sr", 0.7771, 0.7682, 0.6065], ["O", 0.0475, 0.4097, 0.6196], ["O", 0.3321, 0.3316, 0.6183], ["O", 0.6555, 0.8646, 0.9669], ["O", 0.1388, 0.8678, 0.8091], ["O", 0.9346, 0.1619, 0.761], ["Sr", 0.472, 0.2289, 0.6461], ["Sr", 0.281, 0.3531, 0.881], ["O", 0.7235, 0.4456, 0.7424], ["O", 0.9348, 0.8687, 0.8645], ["Sr", 0.8639, 0.349, 0.7645], ["N", 0.482, 0.5233, 0.964], ["Sr", 0.0793, 0.8747, 0.9411], ["O", 0.4606, 0.0869, 0.8423], ["Sr", 0.2612, 0.5458, 0.9474], ["Sr", 0.4961, 0.234, 0.7557], ["O", 0.6107, 0.492, 0.6326], ["O", 0.8181, 0.6084, 0.6844], ["O", 0.4867, 0.9904, 0.5621], ["N", 0.3391, 0.8389, 0.9778], ["O", 0.1336, 0.4133, 0.9104], ["Sr", 0.2252, 0.3192, 0.6797], ["O", 0.9747, 0.1404, 0.8778], ["Sr", 0.6459, 0.2805, 0.8201], ["Al", 0.2898, 0.6364, 0.681], ["Al", 0.16, 0.8602, 0.7436], ["N", 0.3387, 0.5512, 0.6538], ["O", 0.5195, 0.666, 0.6111], ["O", 0.0687, 0.9361, 0.7607], ["Sr", 0.0115, 0.6006, 0.5846], ["N", 0.2416, 0.4001, 0.7796], ["O", 0.8541, 0.6769, 0.9646], ["Sr", 0.6861, 0.1556, 0.5885], ["Sr", 0.0013, 0.59, 0.7064], ["O", 0.9628, 0.3206, 0.8066], ["O", 0.8915, 0.0655, 0.6034], ["Sr", 0.6092, 0.0523, 0.9478], ["N", 0.6281, 0.7305, 0.7403], ["O", 0.7641, 0.4071, 0.8598], ["Sr", 0.8873, 0.0261, 0.8362], ["Sr", 0.6751, 0.6966, 0.9374], ["Sr", 0.3389, 0.9846, 0.6945], ["Al", 0.8576, 0.0171, 0.571], ["Sr", 0.0832, 0.1229, 0.7324], ["O", 0.4637, 0.3259, 0.7973], ["N", 0.5416, 0.4513, 0.9019], ["O", 0.3363, 0.1883, 0.5617], ["O", 0.1911, 0.0775, 0.8951], ["O", 0.2536, 0.7147, 0.6141], ["Sr", 0.6042, 0.5061, 0.7073], ["Sr", 0.3242, 0.6448, 0.7461], ["N", 0.1655, 0.5005, 0.5488], ["O", 0.7403, 0.2221, 0.9136], ["O", 0.0148, 0.0165, 0.5599], ["O", 0.8281, 0.6535, 0.5627], ["Sr", 0.6958, 0.947, 0.7731], ["Sr", 0.1974, 0.9812, 0.5891], ["O", 0.8738, 0.1815, 0.5576], ["O", 0.835, 0.1929, 0.9673], ["O", 0.3477, 0.9733, 0.7446], ["Al", 0.0541, 0.2479, 0.7878], ["N", 0.0005, 0.759, 0.6224], ["Sr", 0.8396, 0.5092, 0.6454], ["O", 0.3039, 0.9682, 0.6442], ["Al", 0.1885, 0.5576, 0.6356], ["O", 0.2151, 0.5114, 0.7065], ["O", 0.1651, 0.8044, 0.5585], ["O", 0.8445, 0.8526, 0.7969], ["Al", 0.9982, 0.9972, 0.8898], ["O", 0.4313, 0.7518, 0.7914], ["Sr", 0.2058, 0.9899, 0.8492], ["Sr", 0.4095, 0.3033, 0.944], ["Sr", 0.8368, 0.7023, 0.7561], ["Sr", 0.5599, 0.2314, 0.8845], ["Al", 0.1685, 0.7868, 0.6374], ["O", 0.6323, 0.1509, 0.7795], ["N", 0.1113, 0.1315, 0.8078], ["O", 0.0414, 0.5285, 0.9683], ["O", 0.7365, 0.8924, 0.6577], ["Al", 0.4523, 0.5131, 0.6311], ["Sr", 0.137, 0.3013, 0.589], ["Sr", 0.5053, 0.8415, 0.642], ["Sr", 0.4271, 0.7325, 0.5768], ["Al", 0.2938, 0.3061, 0.8068], ["O", 0.4063, 0.2537, 0.6922], ["Sr", 0.6787, 0.8986, 0.7028], ["Sr", 0.3864, 0.9482, 0.7971], ["N", 0.6905, 0.8598, 0.563], ["Sr", 0.9278, 0.3356, 0.8812], ["O", 0.6123, 0.2828, 0.9664], ["O", 0.1596, 0.3166, 0.9684], ["O", 0.0931, 0.6742, 0.75], ["O", 0.0984, 0.8657, 0.7115]]}, "structure_after_r2scan": {"lattice_angstrom": [[9.228, 5.328, 0.0], [-9.228, 5.328, 0.0], [0.0, 0.0, 51.955]], "sites_fractional": [["Si", 0.02, 0.4982, 0.5247], ["Si", 0.1655, 0.8303, 0.5279], ["Si", 0.0052, 0.002, 0.5271], ["Si", 0.1671, 0.3535, 0.5247], ["Si", 0.3112, 0.6443, 0.5233], ["Si", 0.3347, 0.1704, 0.5299], ["Si", 0.4957, 0.5045, 0.527], ["Si", 0.6677, 0.8316, 0.5306], ["Si", 0.4922, 0.9929, 0.5307], ["Si", 0.6742, 0.3323, 0.5302], ["Si", 0.8323, 0.6648, 0.5309], ["Si", 0.8367, 0.1648, 0.5265], ["C", 0.1651, 0.6715, 0.5123], ["C", 0.3319, 0.0012, 0.5168], ["C", 0.1696, 0.1751, 0.517], ["C", 0.3357, 0.498, 0.5113], ["C", 0.492, 0.8237, 0.5182], ["C", 0.505, 0.3361, 0.5177], ["C", 0.6684, 0.6667, 0.5166], ["C", 0.8341, 0.9974, 0.5156], ["C", 0.6648, 0.1611, 0.5173], ["C", 0.8416, 0.5, 0.5181], ["C", 0.9993, 0.8322, 0.5165], ["C", 0.9936, 0.326, 0.5124], ["Si", 0.1663, 0.6684, 0.4773], ["Si", 0.3333, 0.0006, 0.48], ["Si", 0.1675, 0.1691, 0.4795], ["Si", 0.3343, 0.4995, 0.4768], ["Si", 0.4981, 0.8309, 0.4801], ["Si", 0.5013, 0.3336, 0.4802], ["Si", 0.6677, 0.6672, 0.48], ["Si", 0.833, 0.9987, 0.4793], ["Si", 0.6655, 0.1653, 0.48], ["Si", 0.8353, 0.5002, 0.48], ["Si", 0.9992, 0.8326, 0.4797], ["Si", 0.9982, 0.3314, 0.4774], ["C", 0.1667, 0.5, 0.467], ["C", 0.3333, 0.8333, 0.467], ["C", 0.1667, 1.0, 0.467], ["C", 0.3333, 0.3333, 0.467], ["C", 0.5, 0.6667, 0.467], ["C", 0.5, 0.1667, 0.467], ["C", 0.6667, 0.5, 0.467], ["C", 0.8333, 0.8333, 0.467], ["C", 0.6667, 1.0, 0.467], ["C", 0.8333, 0.3333, 0.467], ["C", 0.0, 0.6667, 0.467], ["C", 0.0, 0.1667, 0.467], ["Si", 0.1667, 0.5, 0.4305], ["Si", 0.3333, 0.8333, 0.4305], ["Si", 0.1667, 1.0, 0.4305], ["Si", 0.3333, 0.3333, 0.4305], ["Si", 0.5, 0.6667, 0.4305], ["Si", 0.5, 0.1667, 0.4305], ["Si", 0.6667, 0.5, 0.4305], ["Si", 0.8333, 0.8333, 0.4305], ["Si", 0.6667, 1.0, 0.4305], ["Si", 0.8333, 0.3333, 0.4305], ["Si", 0.0, 0.6667, 0.4305], ["Si", 0.0, 0.1667, 0.4305], ["C", 0.1667, 0.6667, 0.4184], ["C", 0.3333, 0.0, 0.4184], ["C", 0.1667, 0.1667, 0.4184], ["C", 0.3333, 0.5, 0.4184], ["C", 0.5, 0.8333, 0.4184], ["C", 0.5, 0.3333, 0.4184], ["C", 0.6667, 0.6667, 0.4184], ["C", 0.8333, 0.0, 0.4184], ["C", 0.6667, 0.1667, 0.4184], ["C", 0.8333, 0.5, 0.4184], ["C", 0.0, 0.8333, 0.4184], ["C", 0.0, 0.3333, 0.4184], ["Si", 0.1667, 0.6667, 0.3821], ["Si", 0.3333, 0.0, 0.3821], ["Si", 0.1667, 0.1667, 0.3821], ["Si", 0.3333, 0.5, 0.3821], ["Si", 0.5, 0.8333, 0.3821], ["Si", 0.5, 0.3333, 0.3821], ["Si", 0.6667, 0.6667, 0.3821], ["Si", 0.8333, 0.0, 0.3821], ["Si", 0.6667, 0.1667, 0.3821], ["Si", 0.8333, 0.5, 0.3821], ["Si", 0.0, 0.8333, 0.3821], ["Si", 0.0, 0.3333, 0.3821], ["C", 1.0, 0.5, 0.3701], ["C", 0.1667, 0.8333, 0.3701], ["C", 0.0, 0.0, 0.3701], ["C", 0.1667, 0.3333, 0.3701], ["C", 0.3333, 0.6667, 0.3701], ["C", 0.3333, 0.1667, 0.3701], ["C", 0.5, 0.5, 0.3701], ["C", 0.6667, 0.8333, 0.3701], ["C", 0.5, 1.0, 0.3701], ["C", 0.6667, 0.3333, 0.3701], ["C", 0.8333, 0.6667, 0.3701], ["C", 0.8333, 0.1667, 0.3701], ["Si", 1.0, 0.5, 0.3336], ["Si", 0.1667, 0.8333, 0.3336], ["Si", 0.0, 0.0, 0.3336], ["Si", 0.1667, 0.3333, 0.3336], ["Si", 0.3333, 0.6667, 0.3336], ["Si", 0.3333, 0.1667, 0.3336], ["Si", 0.5, 0.5, 0.3336], ["Si", 0.6667, 0.8333, 0.3336], ["Si", 0.5, 1.0, 0.3336], ["Si", 0.6667, 0.3333, 0.3336], ["Si", 0.8333, 0.6667, 0.3336], ["Si", 0.8333, 0.1667, 0.3336], ["C", 0.1667, 0.6667, 0.3215], ["C", 0.3333, 0.0, 0.3215], ["C", 0.1667, 0.1667, 0.3215], ["C", 0.3333, 0.5, 0.3215], ["C", 0.5, 0.8333, 0.3215], ["C", 0.5, 0.3333, 0.3215], ["C", 0.6667, 0.6667, 0.3215], ["C", 0.8333, 0.0, 0.3215], ["C", 0.6667, 0.1667, 0.3215], ["C", 0.8333, 0.5, 0.3215], ["C", 0.0, 0.8333, 0.3215], ["C", 0.0, 0.3333, 0.3215], ["H", 0.1667, 0.6667, 0.3009], ["H", 0.3333, 0.0, 0.3009], ["H", 0.1667, 0.1667, 0.3009], ["H", 0.3333, 0.5, 0.3009], ["H", 0.5, 0.8333, 0.3009], ["H", 0.5, 0.3333, 0.3009], ["H", 0.6667, 0.6667, 0.3009], ["H", 0.8333, 0.0, 0.3009], ["H", 0.6667, 0.1667, 0.3009], ["H", 0.8333, 0.5, 0.3009], ["H", 0.0, 0.8333, 0.3009], ["H", 0.0, 0.3333, 0.3009], ["Si", 0.0064, 0.5046, 0.9993], ["Si", 0.1887, 0.8362, 0.0018], ["Si", 0.0316, 0.01, 0.9995], ["Si", 0.1648, 0.3339, 0.0002], ["Si", 0.3355, 0.6883, 0.0026], ["Si", 0.3076, 0.1522, 0.001], ["Si", 0.4953, 0.5085, 0.9955], ["Si", 0.6729, 0.8393, 0.9977], ["Si", 0.4783, 0.9793, 0.0032], ["Si", 0.6489, 0.3188, 0.9979], ["Si", 0.8347, 0.6638, 0.9972], ["Si", 0.8371, 0.1714, 0.9986], ["C", 0.1631, 0.6646, 0.0147], ["C", 0.3331, 0.0061, 0.0152], ["C", 0.1662, 0.1765, 0.0156], ["C", 0.3312, 0.5088, 0.0103], ["C", 0.5101, 0.8348, 0.0142], ["C", 0.4885, 0.3308, 0.0091], ["C", 0.6698, 0.6693, 0.0097], ["C", 0.8453, 0.0044, 0.009], ["C", 0.659, 0.157, 0.0102], ["C", 0.8275, 0.4925, 0.0092], ["C", 0.0063, 0.8292, 0.01], ["C", 0.9992, 0.336, 0.0119], ["Si", 0.1652, 0.6654, 0.0498], ["Si", 0.3335, 0.0017, 0.0502], ["Si", 0.1663, 0.1687, 0.05], ["Si", 0.333, 0.5022, 0.0476], ["Si", 0.5027, 0.8331, 0.0496], ["Si", 0.4971, 0.3328, 0.0471], ["Si", 0.6671, 0.6669, 0.047], ["Si", 0.8369, 0.0009, 0.0471], ["Si", 0.6648, 0.1642, 0.0478], ["Si", 0.8315, 0.498, 0.0471], ["Si", 0.0008, 0.832, 0.0477], ["Si", 0.9999, 0.3337, 0.0481], ["C", 0.1667, 0.5, 0.0605], ["C", 0.3333, 0.8333, 0.0605], ["C", 0.1667, 1.0, 0.0605], ["C", 0.3333, 0.3333, 0.0605], ["C", 0.5, 0.6667, 0.0605], ["C", 0.5, 0.1667, 0.0605], ["C", 0.6667, 0.5, 0.0605], ["C", 0.8333, 0.8333, 0.0605], ["C", 0.6667, 1.0, 0.0605], ["C", 0.8333, 0.3333, 0.0605], ["C", 0.0, 0.6667, 0.0605], ["C", 0.0, 0.1667, 0.0605], ["Si", 0.1667, 0.5, 0.0969], ["Si", 0.3333, 0.8333, 0.0969], ["Si", 0.1667, 1.0, 0.0969], ["Si", 0.3333, 0.3333, 0.0969], ["Si", 0.5, 0.6667, 0.0969], ["Si", 0.5, 0.1667, 0.0969], ["Si", 0.6667, 0.5, 0.0969], ["Si", 0.8333, 0.8333, 0.0969], ["Si", 0.6667, 1.0, 0.0969], ["Si", 0.8333, 0.3333, 0.0969], ["Si", 0.0, 0.6667, 0.0969], ["Si", 0.0, 0.1667, 0.0969], ["C", 0.1667, 0.6667, 0.1091], ["C", 0.3333, 0.0, 0.1091], ["C", 0.1667, 0.1667, 0.1091], ["C", 0.3333, 0.5, 0.1091], ["C", 0.5, 0.8333, 0.1091], ["C", 0.5, 0.3333, 0.1091], ["C", 0.6667, 0.6667, 0.1091], ["C", 0.8333, 0.0, 0.1091], ["C", 0.6667, 0.1667, 0.1091], ["C", 0.8333, 0.5, 0.1091], ["C", 0.0, 0.8333, 0.1091], ["C", 0.0, 0.3333, 0.1091], ["Si", 0.1667, 0.6667, 0.1454], ["Si", 0.3333, 0.0, 0.1454], ["Si", 0.1667, 0.1667, 0.1454], ["Si", 0.3333, 0.5, 0.1454], ["Si", 0.5, 0.8333, 0.1454], ["Si", 0.5, 0.3333, 0.1454], ["Si", 0.6667, 0.6667, 0.1454], ["Si", 0.8333, 0.0, 0.1454], ["Si", 0.6667, 0.1667, 0.1454], ["Si", 0.8333, 0.5, 0.1454], ["Si", 0.0, 0.8333, 0.1454], ["Si", 0.0, 0.3333, 0.1454], ["C", 1.0, 0.5, 0.1574], ["C", 0.1667, 0.8333, 0.1574], ["C", 0.0, 0.0, 0.1574], ["C", 0.1667, 0.3333, 0.1574], ["C", 0.3333, 0.6667, 0.1574], ["C", 0.3333, 0.1667, 0.1574], ["C", 0.5, 0.5, 0.1574], ["C", 0.6667, 0.8333, 0.1574], ["C", 0.5, 1.0, 0.1574], ["C", 0.6667, 0.3333, 0.1574], ["C", 0.8333, 0.6667, 0.1574], ["C", 0.8333, 0.1667, 0.1574], ["Si", 1.0, 0.5, 0.1938], ["Si", 0.1667, 0.8333, 0.1938], ["Si", 0.0, 0.0, 0.1938], ["Si", 0.1667, 0.3333, 0.1938], ["Si", 0.3333, 0.6667, 0.1938], ["Si", 0.3333, 0.1667, 0.1938], ["Si", 0.5, 0.5, 0.1938], ["Si", 0.6667, 0.8333, 0.1938], ["Si", 0.5, 1.0, 0.1938], ["Si", 0.6667, 0.3333, 0.1938], ["Si", 0.8333, 0.6667, 0.1938], ["Si", 0.8333, 0.1667, 0.1938], ["C", 0.1667, 0.6667, 0.206], ["C", 0.3333, 0.0, 0.206], ["C", 0.1667, 0.1667, 0.206], ["C", 0.3333, 0.5, 0.206], ["C", 0.5, 0.8333, 0.206], ["C", 0.5, 0.3333, 0.206], ["C", 0.6667, 0.6667, 0.206], ["C", 0.8333, 0.0, 0.206], ["C", 0.6667, 0.1667, 0.206], ["C", 0.8333, 0.5, 0.206], ["C", 0.0, 0.8333, 0.206], ["C", 0.0, 0.3333, 0.206], ["H", 0.1667, 0.6667, 0.2266], ["H", 0.3333, 0.0, 0.2266], ["H", 0.1667, 0.1667, 0.2266], ["H", 0.3333, 0.5, 0.2266], ["H", 0.5, 0.8333, 0.2266], ["H", 0.5, 0.3333, 0.2266], ["H", 0.6667, 0.6667, 0.2266], ["H", 0.8333, 0.0, 0.2266], ["H", 0.6667, 0.1667, 0.2266], ["H", 0.8333, 0.5, 0.2266], ["H", 0.0, 0.8333, 0.2266], ["H", 0.0, 0.3333, 0.2266], ["Sr", 0.8297, 0.4057, 0.9429], ["Sr", 0.7507, 0.5775, 0.868], ["O", 0.688, 0.3315, 0.5618], ["O", 0.6603, 0.1605, 0.6355], ["Sr", 0.5217, 0.5377, 0.7891], ["O", 0.457, 0.5158, 0.5569], ["O", 0.4252, 0.7683, 0.6893], ["O", 0.9758, 0.0546, 0.6887], ["Sr", 0.9955, 0.1545, 0.9381], ["Sr", 0.52, 0.3861, 0.5832], ["Sr", 0.2008, 0.4877, 0.8133], ["O", 0.3249, 0.3727, 0.8334], ["Sr", 0.8586, 0.1085, 0.6452], ["Al", 0.0396, 0.8828, 0.7962], ["Sr", 0.9322, 0.8127, 0.6688], ["N", 0.1799, 0.0519, 0.9746], ["N", 0.1303, 0.6152, 0.6635], ["O", 0.9395, 0.91, 0.9207], ["Sr", 0.7611, 0.745, 0.6052], ["O", 0.0205, 0.3714, 0.6217], ["O", 0.309, 0.2889, 0.6177], ["O", 0.6619, 0.8587, 0.9666], ["O", 0.1361, 0.8071, 0.8109], ["O", 0.9388, 0.1015, 0.76], ["Sr", 0.4514, 0.1864, 0.6465], ["Sr", 0.2865, 0.3263, 0.8808], ["O", 0.7241, 0.3868, 0.7411], ["O", 0.9521, 0.8408, 0.866], ["Sr", 0.8675, 0.2891, 0.7635], ["N", 0.4826, 0.5201, 0.9635], ["Sr", 0.0831, 0.8437, 0.9459], ["O", 0.4652, 0.0419, 0.8424], ["Sr", 0.2588, 0.5358, 0.9474], ["Sr", 0.4955, 0.1786, 0.7557], ["O", 0.5863, 0.4452, 0.6333], ["O", 0.8021, 0.5609, 0.684], ["O", 0.4827, 0.9823, 0.562], ["N", 0.3355, 0.8379, 0.9784], ["O", 0.1313, 0.3881, 0.9109], ["Sr", 0.2056, 0.2746, 0.681], ["O", 0.9881, 0.113, 0.8773], ["Sr", 0.6509, 0.2314, 0.82], ["Al", 0.2761, 0.5951, 0.6811], ["Al", 0.1537, 0.7995, 0.7449], ["N", 0.3182, 0.5062, 0.6539], ["O", 0.4978, 0.6216, 0.6105], ["O", 0.0592, 0.8687, 0.7625], ["Sr", 0.9974, 0.5903, 0.5826], ["N", 0.2451, 0.3471, 0.7794], ["O", 0.8509, 0.6678, 0.9654], ["Sr", 0.6775, 0.1417, 0.588], ["Sr", 0.9868, 0.5408, 0.7062], ["O", 0.9632, 0.2526, 0.8061], ["O", 0.8918, 0.042, 0.6032], ["Sr", 0.6079, 0.0379, 0.949], ["N", 0.6236, 0.6734, 0.741], ["O", 0.7669, 0.3697, 0.8588], ["Sr", 0.9027, 0.9979, 0.8362], ["Sr", 0.6828, 0.688, 0.9371], ["Sr", 0.3222, 0.9311, 0.6941], ["Al", 0.8523, 0.0049, 0.5706], ["Sr", 0.0736, 0.043, 0.7303], ["O", 0.4712, 0.2783, 0.7972], ["N", 0.5535, 0.4326, 0.901], ["O", 0.3283, 0.1744, 0.5614], ["O", 0.2159, 0.0643, 0.8924], ["O", 0.2359, 0.6748, 0.6145], ["Sr", 0.5925, 0.4495, 0.7082], ["Sr", 0.3162, 0.5854, 0.7467], ["N", 0.1648, 0.4977, 0.5482], ["O", 0.7288, 0.1915, 0.9133], ["O", 0.0114, 0.0109, 0.5592], ["O", 0.8282, 0.6553, 0.5623], ["Sr", 0.6993, 0.8916, 0.7733], ["Sr", 0.1763, 0.9743, 0.5895], ["O", 0.8712, 0.1738, 0.5583], ["O", 0.8373, 0.1895, 0.9672], ["O", 0.3403, 0.9164, 0.746], ["Al", 0.0604, 0.1885, 0.7864], ["N", 0.9826, 0.7253, 0.6228], ["Sr", 0.8198, 0.4645, 0.6437], ["O", 0.2845, 0.9291, 0.6455], ["Al", 0.1685, 0.5191, 0.6363], ["O", 0.1988, 0.4692, 0.7064], ["O", 0.1601, 0.8025, 0.5588], ["O", 0.8411, 0.7967, 0.7991], ["Al", 0.0197, 0.9762, 0.8904], ["O", 0.4245, 0.6949, 0.7923], ["Sr", 0.2128, 0.9507, 0.849], ["Sr", 0.4195, 0.2999, 0.9442], ["Sr", 0.831, 0.6411, 0.7564], ["Sr", 0.5539, 0.2044, 0.8842], ["Al", 0.1522, 0.75, 0.6369], ["O", 0.6342, 0.0957, 0.7793], ["N", 0.1198, 0.0764, 0.8074], ["O", 0.0429, 0.5322, 0.9683], ["O", 0.7222, 0.8474, 0.655], ["Al", 0.4303, 0.4696, 0.6309], ["Sr", 0.1222, 0.2849, 0.5886], ["Sr", 0.4876, 0.7997, 0.6414], ["Sr", 0.4173, 0.7132, 0.5767], ["Al", 0.2989, 0.2548, 0.8065], ["O", 0.3822, 0.201, 0.6942], ["Sr", 0.6687, 0.8374, 0.701], ["Sr", 0.3847, 0.8942, 0.797], ["N", 0.6819, 0.851, 0.5633], ["Sr", 0.921, 0.2929, 0.8823], ["O", 0.617, 0.2816, 0.9666], ["O", 0.1603, 0.3146, 0.9691], ["O", 0.086, 0.613, 0.7505], ["O", 0.0872, 0.8123, 0.7134]]}, "definitions": "The barrier for holes is the channel's valence edge less the insulator's, and that for electrons is the insulator's conduction edge less the channel's. By our own rule, the glass's valence edge passes over one filled level for every 20 anions, which in oxides usually puts it 0.2 to 0.7 eV under the highest, and with nitrogen can put it further. Its conduction edge passes over up to as many empty levels that are spread over fewer than ten atoms.", "run_times": ["r²SCAN and HSE06 on the channel's crystal (8 atoms): 8 s on 16 vCPUs (Intel Xeon).", "melt, quench and vibrations of the glass with PET-MAD, 6 runs (110 atoms): 1,805 to 2,743 s each on 4 vCPUs (AMD EPYC).", "r²SCAN relaxation of the glass in the DFT code, 5 runs (110 atoms): 132 to 558 s each on 16 vCPUs (AMD EPYC, Intel Xeon).", "levels of the glass in the DFT code, once with HSE06 and twice with dielectric-dependent PBE0, 5 runs (110 atoms): 309 to 393 s each on 16 vCPUs (AMD EPYC).", "r²SCAN relaxation of the glass in the DFT code, with no result: 374 s on 16 vCPUs (Intel Xeon).", "melt and quench of the insulator on the channel with PET-MAD, 10 runs (279 atoms): 952 to 2,575 s each on 16 vCPUs (AMD EPYC).", "r²SCAN relaxation of the stack in the DFT code, 10 runs (375 atoms): 271 to 1,254 s each on 16 vCPUs (AMD EPYC, Intel Xeon)."]}